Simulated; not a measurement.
{"formula": "Ti2MnCoRh2Ga2", "space_group": "P-4m2", "property": "orbital make-up of the electronic states", "method": {"name": "r²SCAN, with Löwdin's projections of the states", "program": "our DFT code", "known_error": "In our tests on 61 crystals, our DFT code and VASP agreed within 0.05 eV on a centre and 1 point on a share nine times in ten, but another choice of orbitals often changes a share by 10 to 60% of itself, and typically moves a centre by 0.1 eV, or by 0.3 for an early metal's d and 0.7 for a metal's p."}, "notes": ["Our DFT code projects the states on free atoms' orbitals, made orthogonal by Löwdin's method, and our own script averages over energy, so counts and shares are approximate.", "A shell's centre is the mean energy of the middle 80% of its filled states, over all its element's atoms, and its marks are the means around their 10% and 90% points. Its count includes its share of the bonds, so a formally empty shell has one too.", "Energies are from the Fermi level, and states are counted down to −12 eV, or −17 for Ti 3d, Ga 4s and Ga 4p. A shell may have gaps between its marks, so its centre is a mean and needn't be a level. Weight in a distant band can pull a mark far out, and the centre too.", "Densities of states are of both spins, and are converged to about 5%, except beside narrow peaks and in dips. Those at the Fermi level are averaged over about 0.1 eV, so beside a steep edge they take in its tail.", "The rest of the states lies in shells that aren't named, such as most elements' outer s, or in no orbital, as between the atoms. Most metals' empty p shells aren't projected on, so their neighbours' counts and shares take in part of that weight.", "The remaining notes are on the crystal's structure and ground state.", "r²SCAN puts the magnetic metals Cr, Fe and Co too low in energy beside many of their compounds, so one that has been made can seem unstable, most of all where that element is among its competing phases.", "r²SCAN can give a metal moments that are too large, or that the real one lacks, and can choose the wrong order."], "values": {"filled_shells": {"Ti 3d": {"electrons_per_atom": 2.9, "centre_eV": -2.41, "lower_mark_eV": -5.2, "upper_mark_eV": -0.6}, "Mn 3d": {"electrons_per_atom": 5.6, "centre_eV": -3.03, "lower_mark_eV": -4.6, "upper_mark_eV": -0.9}, "Co 3d": {"electrons_per_atom": 7.8, "centre_eV": -2.32, "lower_mark_eV": -4.1, "upper_mark_eV": -1.1}, "Rh 4d": {"electrons_per_atom": 8.3, "centre_eV": -3.33, "lower_mark_eV": -5.0, "upper_mark_eV": -1.7}, "Ga 4s": {"electrons_per_atom": 1.2, "centre_eV": -7.68, "lower_mark_eV": -9.0, "upper_mark_eV": -3.0}, "Ga 4p": {"electrons_per_atom": 2.7, "centre_eV": -3.59, "lower_mark_eV": -5.8, "upper_mark_eV": -0.9}}, "states_at_the_fermi_level_per_eV_per_atom": 0.35, "mean_states_per_eV_per_atom_in_ranges_from_the_fermi_level": {"−1.5 to 0 eV": 0.65, "−0.3 to 0 eV": 0.36, "0 to 0.3 eV": 0.48, "0 to 1.5 eV": 0.73}, "shares_at_the_fermi_level_percent": {"Ti 3d": 34, "Mn 3d": 26, "Rh 4d": 16, "Ga 4p": 10, "Co 3d": 5, "Ga 4s": 1, "the rest": 8}, "states_at_the_fermi_level_per_eV_per_atom_of_its_element": {"Ti 3d": 0.47, "Mn 3d": 0.74, "Co 3d": 0.13, "Rh 4d": 0.23, "Ga 4s": 0.015, "Ga 4p": 0.14}}, "structure": {"cell": {"a": 4.247, "c": 6.115}, "sites": [["Ti", "2g", 0, 0.5, 0.2591], ["Mn", "1a", 0, 0, 0], ["Co", "1c", 0.5, 0.5, 0.5], ["Rh", "1b", 0.5, 0.5, 0], ["Rh", "1d", 0, 0, 0.5], ["Ga", "2g", 0, 0.5, 0.7431]], "relaxed_in": "r²SCAN", "starting_structure": "a calculated one from the Open Quantum Materials Database"}, "ground_state": {"method": "r²SCAN", "program": "our DFT code", "energy_above_hull_meV_per_atom": 18, "magnetic_order": "ferrimagnetic"}, "notes_on_the_results": {"notes": ["Within 1.5 eV of the Fermi level the density of states, per eV and atom and averaged over about 0.1 eV, is highest (1.45) at the upper end of that range. Within 1.5 eV of the Fermi level it is lowest (0.31) at −0.10 eV."]}, "run_times": {"this_property": ["Our DFT code, r²SCAN single point with density of states (8 atoms, 486 k-points, 2,816-point k-mesh for the density of states, spin-polarised): 58 s on 16 vCPUs (AMD EPYC)."]}}